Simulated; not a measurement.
{"formula": "PdAsO4", "space_group": "Pnc2", "property": "relaxed structure and formation energy", "method": {"name": "r²SCAN", "program": "dft", "known_error": "On oxides and halides in our tests, it missed measured formation enthalpies by 0.07 eV per atom and volumes by 1% on average. Its competing phases and elements may have used any of our builds. Put on one zero, their energies agreed within 0.13 meV per atom in nine of ten, but about one magnetic run in fifty ended in another state."}, "notes": ["A learned potential took the relaxation's first steps, and DFT finished it. No distortion of lower symmetry was looked for, except any that an order of spins or orbitals brings, so the crystal may be unstable against one.", "The hull is built from a list of measured and predicted phases of these elements, in the same method. Most of those were relaxed by a learned potential and then loosely by DFT, which in a few left the potential's cell as it was.", "In our tests the cohesive energies of 22 transition metals missed by 0.4 eV per atom on average, and a compound carries its elements' errors in proportion.", "A label such as O1 counts that element's sites, in the structure's order.", "The formation energy is relative to fcc Pd (ferromagnetic in r²SCAN, unlike the real metal; the moments lower that metal by about 10 meV per Pd atom), black As (not its usual form) and O₂ molecules.", "Our list of phases has no other structure of this formula, so none was compared.", "Its gap is called direct or indirect in the zone of the magnetic cell, which is twice as large as the crystal's primitive cell and folds its bands.", "r²SCAN can choose the wrong magnetic order, or give one to a crystal that really has none."], "caution": "Some of these results are doubtful; see the notes after them.", "values": {"formation_energy_eV_per_atom": -0.826, "energy_above_hull_meV_per_atom": 105, "cohesive_energy_eV_per_atom": 3.88, "band_gap_eV": 0.07, "gap_is_direct": false, "least_direct_gap_eV": 0.11, "density_g_per_cm3": 6.74, "volume_Å3_per_atom": 10.07, "magnetic_order": "antiferromagnetic", "kind_of_order_is_decided_in_this_method": true, "net_moment_μB_per_formula_unit": 0.0, "dimensions_of_bonding": 3, "is_polar": true, "nearest_neighbours_Å": {"As–O": 1.83, "Pd–O": 1.97}, "neighbours": {"Pd": "6 O (2 at 1.97, 2 at 2.06 and 2 at 2.18 Å) [PdO₆ octahedron, uneven bonds, angles 74 to 104°]", "As": "6 O (4 at 1.83 and 2 at 1.91 Å) [AsO₆ octahedron, angles 83 to 96°]", "O1": "1 As at 1.83 Å and 2 Pd at 1.97 and 2.06 Å", "O2": "2 As at 1.83 and 1.91 Å (134° apart) and 1 Pd at 2.18 Å"}, "shortest_distances_of_other_pairs_Å": {"Pd–Pd": 3.43}, "lowest_mixture_of_other_formulas": [{"formula": "PdAs2O6", "space_group": "P-31m", "share_of_atoms": 0.75, "formation_energy_eV_per_atom": -1.092, "structure_is_from": "the Materials Project"}, {"formula": "PdO2", "space_group": "Pnnm", "share_of_atoms": 0.25, "formation_energy_eV_per_atom": -0.449, "structure_is_by_analogy": true}], "energy_above_that_mixture_meV_per_atom": 105}, "structure": {"cell": {"a": 5.223, "b": 4.351, "c": 5.316}, "sites": [["Pd", "2a", 0, 0, 0], ["As", "2b", 0.5, 0, 0.2957], ["O", "4c", 0.2001, 0.2152, 0.26], ["O", "4c", 0.3594, 0.7493, 0.5354]], "relaxed_in": "r²SCAN", "before_relaxation": {"source": "a calculated one from the Alexandria database", "space_group": "Pnc2", "cell": {"a": 5.126, "b": 4.484, "c": 5.583}, "sites": [["Pd", "2a", 0, 0, 0], ["As", "2b", 0.5, 0, 0.3004], ["O", "4c", 0.1977, 0.2201, 0.2604], ["O", "4c", 0.3432, 0.7454, 0.5349]]}}, "notes_on_the_results": {"notes": ["Through its 6 O, Pd shares edges with 2 As, and corners with 4 Pd (Pd–O–Pd 117°) and 4 As. Through its 6 O, As shares edges with 2 Pd, and corners with 4 Pd and 4 As (As–O–As 134°).", "Without a U, the gap in r²SCAN of a compound with moments on an open d shell can be several times too narrow."]}, "run_times": {"relaxation_and_ground_state": ["The learned potential PET-MAD, first guess at the structure, which DFT may not use (12 atoms): 11 s on 4 vCPUs (AMD EPYC).", "r²SCAN single point, 6 runs (12 atoms): from 10 s (160 k-points, light settings) to 22 s (160 k-points, spin-polarised, light settings) on 4 vCPUs (AMD EPYC), summing to 90 s.", "r²SCAN single point, 10 runs (spin-polarised): from 10 s (24 atoms, 80 k-points, light settings) to 18 s (12 atoms, 756 k-points) on 16 vCPUs (AMD EPYC), summing to 2.1 min.", "r²SCAN relaxation, 2 runs (spin-polarised): 30 s (12 atoms, 300 k-points, 9 steps) and 43 s (24 atoms, 168 k-points, 6 steps) on 16 vCPUs (AMD EPYC).", "r²SCAN single point with band energies, 3 runs (24 atoms, 168 k-points, spin-polarised): from 21 s (bands at 17 k-points) to 30 s (bands at 122 k-points) on 16 vCPUs (AMD EPYC), summing to 74 s.", "Together these used 80 vCPU-minutes."]}}